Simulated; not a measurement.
{"formula": "C22H32N12O10Zn", "space_group": "P-1", "property": "band gap", "method": {"name": "HSE06, without phonons or spin–orbit coupling, but for the values that name the coupling", "program": "dft", "known_error": ""}, "notes": ["Coordinates of k are in the reciprocal axes of the conventional cell."], "values": {"band_gap_eV": 3.82, "gap_type": "indirect", "valence_top_at": "zone-boundary point k = (0, 0.5, −0.5)", "conduction_bottom_at": "zone-boundary point k = (0.5, 0, 0)", "least_direct_gap_eV": 3.85, "least_direct_gap_at": "zone-boundary point k = (0, 0.5, −0.5)", "band_gap_with_spin_orbit_eV": 3.82}, "structure": {"cell": {"a": 8.368, "b": 8.742, "c": 10.787, "alpha": 110.33, "beta": 107.41, "gamma": 102.51}, "sites": [["Zn", "1a", 0, 0, 0], ["C", "2i", 0.0679, 0.2839, 0.4528], ["C", "2i", 0.1149, 0.4951, 0.887], ["C", "2i", 0.1831, 0.1688, 0.6241], ["C", "2i", 0.2556, 0.4598, 0.9639], ["C", "2i", 0.289, 0.6401, 0.8068], ["C", "2i", 0.3325, 0.1309, 0.6933], ["C", "2i", 0.3311, 0.7339, 0.4481], ["C", "2i", 0.362, 0.2633, 0.4976], ["C", "2i", 0.4226, 0.5168, 0.9599], ["C", "2i", 0.4362, 0.6067, 0.876], ["C", "2i", 0.4866, 0.1641, 0.6684], ["O", "2i", 0.0426, 0.1485, 0.6419], ["O", "2i", 0.072, 0.9245, 0.1674], ["O", "2i", 0.1219, 0.2662, 0.1551], ["O", "2i", 0.2405, 0.011, 0.9877], ["O", "2i", 0.3695, 0.3161, 0.4073], ["N", "2i", 0.1294, 0.5858, 0.8113], ["N", "2i", 0.2107, 0.2367, 0.5289], ["N", "2i", 0.3596, 0.0626, 0.7895], ["N", "2i", 0.396, 0.8827, 0.2522], ["N", "2i", 0.4787, 0.9441, 0.1799], ["N", "2i", 0.5036, 0.2299, 0.5734], ["H", "2i", -0.017, 0.4478, 0.8858], ["H", "2i", 0.0062, 0.8141, 0.6597], ["H", "2i", 0.0213, 0.7091, 0.4919], ["H", "2i", 0.0074, 0.898, 0.2238], ["H", "2i", 0.0311, 0.3124, 0.1789], ["H", "2i", 0.1263, 0.41, 0.4563], ["H", "2i", 0.1858, 0.9049, 0.2021], ["H", "2i", 0.2065, 0.2775, 0.2462], ["H", "2i", 0.2307, 0.3869, 0.0236], ["H", "2i", 0.2633, 0.8195, 0.4235], ["H", "2i", 0.2756, 0.0272, 0.912], ["H", "2i", 0.2432, 0.5981, 0.3762], ["H", "2i", 0.3002, 0.7162, 0.7468], ["H", "2i", 0.3364, 0.9904, 0.0524], ["H", "2i", 0.3649, 0.7577, 0.5603], ["H", "2i", 0.4396, 0.3443, 0.1332]], "relaxed_in": "r²SCAN+rVV10", "starting_structure": "a measured one from the Crystallography Open Database"}, "ground_state": {"method": "r²SCAN+rVV10", "program": "dft", "energy_above_hull_meV_per_atom": 180, "band_gap_eV": 3.01, "magnetic_order": "none"}, "notes_on_the_results": {"notes": ["Spin–orbit coupling doesn't change the gap in r²SCAN on this structure, and so is taken not to change HSE06's.", "The remaining notes are on the crystal's structure and ground state.", "Its volume ends 5% smaller than in the measured structure from which it began. The calculation leaves out thermal and zero-point expansion."]}, "run_times": {"this_property": ["HSE06 single point with band energies (77 atoms, 12 k-points, bands at 6 k-points): 30 s on 32 vCPUs (Intel Xeon).", "r²SCAN single point, 2 runs (77 atoms): 17 s (18 k-points) and 36 s (80 k-points) on 16 vCPUs (Intel Xeon).", "r²SCAN single point with band energies, 3 runs (77 atoms, 18 k-points): from 27 s (bands at 15 k-points) to 59 s (bands at 97 k-points) on 16 vCPUs (Intel Xeon), summing to 2.3 min.", "r²SCAN+SOC single point with band energies (77 atoms, 18 k-points, with a search for the band edges over many further k-points): 56 s on 16 vCPUs (Intel Xeon).", "Together these used 82 vCPU-minutes.", "Of these, the runs added for a study of the band edges with spin–orbit coupling (methods run: r²SCAN, r²SCAN+SOC) used 66 vCPU-minutes.", "A calculation may also rest on runs that weren't added for it."]}}